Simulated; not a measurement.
{"formula": "Pd4Si", "space_group": "Cmmm", "property": "pair of antisites", "of": {"defect": "Pd and Si on each other's sites", "charge": 0}, "method": {"name": "r²SCAN supercell, relaxed in a fixed cell", "program": "dft", "known_error": "It wasn't checked against measurement; in our tests larger cells changed it by up to 0.52 eV, and may change it by more where the two atoms aren't neighbours or leave their sites."}, "notes": ["Two nearby atoms of unlike elements, from among Pd and Si, were exchanged in a supercell of 60 atoms that repeats every 9.8 Å, and all atoms were relaxed in the fixed cell.", "An element's sites are numbered in the order in which the structure lists them."], "values": {"energy_to_exchange_two_nearby_atoms_eV": 2.15}, "structure": {"cell": {"a": 3.986, "b": 9.819, "c": 3.871}, "sites": [["Pd", "4i", 0, 0.3569, 0], ["Pd", "4j", 0, 0.1452, 0.5], ["Si", "2a", 0, 0, 0]], "relaxed_in": "r²SCAN", "starting_structure": "a calculated one from the Alexandria database"}, "ground_state": {"method": "r²SCAN", "program": "dft", "energy_above_hull_meV_per_atom": 20, "magnetic_order": "none"}, "notes_on_the_results": {"notes": ["The cheapest pair is Pd2–Si (2.40 Å), whose exchange takes 2.15 eV.", "The mean distance to the atoms that were nearest to each site goes from 2.40 to 2.59 Å with Si on Pd2's site (1 Pd and 1 Si, which end at 2.29 to 2.90 Å) and from 2.42 to 2.61 Å with Pd on Si's site (7 Pd and 1 Si, which end at 2.29 to 2.93 Å). Those atoms are each site's nearest before the swap, and needn't be so afterwards. The distances that shorten by 0.4 Å or more, to under 3.6 Å, are 1 Pd–Si from 2.84 to 2.39 Å and 1 Pd–Si from 3.87 to 3.40 Å. One Si atom moves by 0.6 Å.", "A learned potential (PET-OMat) gave DFT its first guesses, and found no other low minimum by pushing the atoms around this pair, leaving aside any in which it goes back. Also relaxed: Pd1–Si (2.44 Å), 0.63 eV higher. That comparison is only on the relaxation's coarser k-points."]}, "run_times": {"this_property": ["The learned potential PET-OMat, relaxations of a supercell with an antisite pair (60 atoms, 2 defect positions): 23 s on 16 vCPUs (AMD EPYC).", "r²SCAN relaxation in a fixed cell, 3 runs (60 atoms, 3×3×3 k-mesh, 4 steps): 32 s to 2.5 min each on 16 vCPUs, summing to 4.2 min.", "r²SCAN single point, 4 runs (60 atoms, 3×3×3 k-mesh, spin-polarised): 3.9 to 6.1 min each on 4 vCPUs, summing to 21 min.", "r²SCAN single point (60 atoms, 160 k-points): 3.0 min on 16 vCPUs (Intel Xeon).", "r²SCAN single point (5 atoms, 1,920 k-points): 13 s on 16 vCPUs (AMD EPYC).", "r²SCAN single point (5 atoms, 324 k-points): 9 s on 4 vCPUs (Intel Xeon Platinum 8175M).", "Together these used 3.5 vCPU-hours.", "Its runs, timed or not, include those on the perfect crystal."]}}